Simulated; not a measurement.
{"formula": "C6H8ClNO2", "space_group": "P2_1/c", "property": "relaxed structure and formation energy", "method": {"name": "r²SCAN+rVV10", "program": "dft", "known_error": "On molecular and organic crystals with hydrogen in our tests, none with a Hubbard U, it put 14 formation energies 0.1 eV per atom below their measured enthalpies, and made volumes 5% too small, on average. Its competing phases and elements may have used any of our builds. Put on one zero, their energies agreed within 0.13 meV per atom in nine of ten, but about one magnetic run in fifty ended in another state."}, "notes": ["The hull is built from a list of measured and predicted phases of these elements, in the same method. Most of those were relaxed by a learned potential and then loosely by DFT, which in a few left the potential's cell as it was.", "The formation energy leaves out zero-point energy, which matters with so much hydrogen, and in our tests those of compounds rich in N–H bonds lay 0.06 to 0.19 eV per atom below their measured enthalpies.", "The cohesive energy is relative to free atoms, and not to free molecules.", "An organic compound can lie far above the hull and still keep, since its bonds change only over high barriers.", "The groups are judged by their atoms' distances, and leave out bonds to metals.", "A label such as C1 counts that element's sites, in the structure's order.", "The formation energy is relative to graphite, H₂ molecules, O₂ molecules, N₂ molecules and Cl₂ molecules.", "In a crystal of molecules, the gap in r²SCAN+rVV10 was typically 35 to 45% narrower than by G₀W₀ in our tests."], "values": {"formation_energy_eV_per_atom": -0.379, "energy_above_hull_meV_per_atom": 212, "cohesive_energy_eV_per_atom": 4.64, "band_gap_eV": 3.58, "gap_is_direct": false, "least_direct_gap_eV": 3.66, "density_g_per_cm3": 1.55, "volume_Å3_per_atom": 9.64, "magnetic_order": "none", "covalent_groups_of_non_metals_per_formula_unit": {"C6H8NO2": 1}, "dimensions_of_bonding": 0, "is_polar": false, "nearest_neighbours_Å": {"H–O": 0.99, "H–N": 1.04, "C–H": 1.08, "C–N": 1.34, "H–Cl": 2.03}, "neighbours": {"C1, C3 and C5": "1 H at 1.08 Å and 2 C at 1.38 to 1.39 Å (C–C–C 119 to 120°)", "C2": "1 N at 1.34 Å and 2 C at 1.38 and 1.51 Å", "C4": "1 H at 1.10 Å, 2 O at 1.39 and 1.40 Å and 1 C at 1.51 Å", "C6": "1 H at 1.08 Å, 1 N at 1.34 Å and 1 C at 1.38 Å (N–C–C 120°)", "H1, H2, H5, H6 and H7": "1 C at 1.08 to 1.10 Å", "H3": "1 N at 1.04 Å, facing 1 Cl at 2.16 Å (N–H···Cl 151°)", "H4 and H8": "1 O at 0.99 Å, facing 1 Cl at 2.03 to 2.06 Å (O–H···Cl 175 to 176°)", "O1 and O2": "1 H at 0.99 Å and 1 C at 1.39 to 1.40 Å", "N": "1 H at 1.04 Å and 2 C at 1.34 Å (C–N–C 123°)", "Cl": "2 H at 2.03 and 2.06 Å (127° apart)"}, "lowest_mixture_of_other_formulas": [{"formula": "H2O", "space_group": "R-3", "share_of_atoms": 0.333, "formation_energy_eV_per_atom": -1.067, "structure_is_from": "the Materials Project"}, {"formula": "NH4Cl", "space_group": "P-43m", "share_of_atoms": 0.333, "formation_energy_eV_per_atom": -0.706, "structure_is_from": "the Materials Project"}, {"formula": "C", "share_of_atoms": 0.333}], "energy_above_that_mixture_meV_per_atom": 212}, "measured": ["Measured at 291 K: a = 4.688 Å, b = 15.557 Å, c = 10.120 Å and β = 91.18° (Qian and Huang, Acta Crystallographica E, 2010; COD 2225157). The relaxed volume is 6.0% smaller. In the measured cell, the relaxed fractional coordinates put every atom but H within 0.19 Å of its measured place, and every H within 0.27 Å. A measured place of H is often rough, above all where it was found with X-rays, which hardly see H and put it too near the atom that it is bonded to.", "Measured: volume 10.25 Å³/atom (291 K, diffraction)."], "structure": {"cell": {"a": 4.513, "b": 15.375, "c": 10, "beta": 90.54}, "sites": [["C", "4e", 0.0041, 0.0189, 0.2252], ["C", "4e", 0.0262, 0.1252, 0.4], ["C", "4e", 0.1213, 0.0471, 0.347], ["C", "4e", 0.1218, 0.1597, 0.5355], ["C", "4e", 0.2031, 0.5695, 0.3425], ["C", "4e", 0.2867, 0.6479, 0.2874], ["H", "4e", -0.0263, 0.1322, 0.6111], ["H", "4e", 0.0767, 0.5426, 0.6833], ["H", "4e", 0.2436, 0.7316, 0.1311], ["H", "4e", 0.2096, 0.2209, 0.98], ["H", "4e", 0.2865, 0.0096, 0.4011], ["H", "4e", 0.2982, 0.5501, 0.4375], ["H", "4e", 0.4427, 0.6924, 0.3337], ["H", "4e", 0.4487, 0.1382, 0.6551], ["O", "4e", 0.0828, 0.2507, 0.0457], ["O", "4e", 0.4131, 0.1321, 0.5579], ["N", "4e", 0.1724, 0.6726, 0.1694], ["Cl", "4e", 0.5119, 0.6522, 0.6436]], "relaxed_in": "r²SCAN+rVV10", "before_relaxation": {"source": "a measured one from the Crystallography Open Database", "space_group": "P2_1/c", "cell": {"a": 4.688, "b": 15.557, "c": 10.12, "beta": 91.18}, "sites": [["C", "4e", 0.0002, 0.021, 0.2246], ["C", "4e", 0.0342, 0.127, 0.393], ["C", "4e", 0.1167, 0.05, 0.3429], ["C", "4e", 0.1322, 0.1629, 0.5257], ["C", "4e", 0.1975, 0.571, 0.3428], ["C", "4e", 0.2716, 0.6486, 0.2918], ["H", "4e", 0.0102, 0.1382, 0.5935], ["H", "4e", 0.0549, 0.5319, 0.6906], ["H", "4e", 0.2077, 0.7233, 0.1454], ["H", "4e", 0.211, 0.2216, 0.978], ["H", "4e", 0.2515, 0.0168, 0.3883], ["H", "4e", 0.2792, 0.5519, 0.422], ["H", "4e", 0.4015, 0.6836, 0.337], ["H", "4e", 0.442, 0.1405, 0.6316], ["O", "4e", 0.1066, 0.2485, 0.0322], ["O", "4e", 0.4092, 0.1331, 0.5492], ["N", "4e", 0.1571, 0.6743, 0.1766], ["Cl", "4e", 0.4887, 0.6529, 0.655]]}}, "notes_on_the_results": {"notes": ["DFT reaches this structure both by itself and after a learned potential has taken the relaxation's first steps. No distortion of lower symmetry was looked for, except any that an order of spins or orbitals brings, so the crystal may be unstable against one.", "Its volume ends 6% smaller than in the measured structure from which it began. The calculation leaves out thermal and zero-point expansion.", "The strongest bonds, judged by their lengths, form separate C₆H₈O₂N groups and single Cl atoms, and the shortest contact between those is H–Cl at 2.03 Å. Between atoms other than H it is C–O at 2.85 Å.", "Another structure of this formula, in space group P-1, made of separate Cl and C₆H₈O₂N groups whose atoms are bonded differently, lies 6 meV per atom below the crystal. That structure has a formation energy of −0.384 eV per atom and 9.1 Å³ per atom, and is listed with 36 atoms in its primitive cell. On its own mesh of k-points, that structure's gap is 3.2 eV in r²SCAN+rVV10.", "The relaxed crystal is itself among the listed phases, and the Materials Project or the COD lists a sample in its space group.", "No moments survive from a start with parallel spins.", "The band gap is indirect, from a point near k = (0.33, 0, 0.44) to Γ. The least direct gap lies at Γ. Here k is in the reciprocal axes of the conventional cell."]}, "run_times": {"relaxation_and_ground_state": ["The learned potential PET-MAD, first guess at the structure, which DFT may not use (72 atoms): 30 s on 4 vCPUs (AMD EPYC).", "r²SCAN+rVV10 single point, 2 runs (72 atoms, 20 k-points, spin-polarised): 9 to 26 s each on 16 vCPUs.", "r²SCAN+rVV10 relaxation, 4 runs (72 atoms): from 22 s (20 k-points, 14 steps) to 48 s (56 k-points, 2 steps) on 16 vCPUs, summing to 2.0 min.", "r²SCAN+rVV10 single point with band energies, 2 runs (72 atoms, 20 k-points): 11 s (bands at 46 k-points) and 28 s (bands at 20 k-points) on 16 vCPUs.", "Together these used 55 vCPU-minutes."]}}